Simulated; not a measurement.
{"formula": "BaNi2As2", "space_group": "I4/mmm", "property": "surface energy and work function", "of": {"face": "(1 0 1)", "termination": "half a plane of Ba, with Ni at 0.97 Å beneath it as cut"}, "method": {"name": "r²SCAN on a slab", "program": "dft", "known_error": "In our r²SCAN tests, work functions were 0.2 eV too low on average and up to 0.7 (37 faces of 16 crystals), and five elements' mean surface energies within 21% of measurement; compounds' are untested."}, "notes": ["Those differ slightly, which adds to the error of any difference between the runs, and can by itself fail a check.", "The slab has no spin, so any moment that Ni would take up at the face is left out.", "The surface stress is rough: in our test on one face of a metal, it went from 0.8 to 1.9 N/m with the mesh and the thickness.", "The cut leaves half of one plane on each side, and a face that ends in a whole plane can have very different values.", "The cut breaks 15.4 Ba–As (3.45 Å), 7.7 Ni–As (2.34 Å) and 7.7 Ni–Ni (2.90 Å) bonds per nm², for the two new faces together.", "The slab is bare and stoichiometric. A learned potential (PET-OMat) chose its cut and starting positions, from which r²SCAN relaxed it, with its middle held. A reconstruction may have been missed, and no other thickness was tried."], "structure": {"cell": {"a": 4.098, "c": 11.97}, "sites": [["Ba", "2a", 0, 0, 0], ["Ni", "4d", 0, 0.5, 0.25], ["As", "4e", 0, 0, 0.3438]], "relaxed_in": "r²SCAN", "starting_structure": "a calculated one from the Materials Project", "slab": {"atoms": 40, "thickness_A": 15.5, "surface_cell": {"a": 6.65, "b": 8.2, "gamma": 72.1}}}, "values": {"surface_energy_J_per_m2": 0.78, "work_function_eV": 2.48, "tensile_surface_stress_averaged_over_directions_N_per_m": 0.9, "outer_atoms_move_out_from_slab_middle_A": {"Ba": -0.21}}, "ground_state": {"method": "r²SCAN", "program": "dft", "energy_above_hull_meV_per_atom": 0, "magnetic_order": "none"}, "notes_on_the_results": {"notes": ["Another cut of this face gives 0.73 J/m²."]}, "run_times": {"this_property": ["The learned potential PET-OMat, first guess at the structure, which DFT may not use (5 atoms): 8 s on 4 vCPUs (AMD EPYC).", "The learned potential PET-OMat, screening and relaxations of candidate slabs, 3 runs (at most 112 atoms): from 67 s (1 face) to 2.9 min (12 faces) on 16 vCPUs, summing to 5.3 min.", "r²SCAN relaxation in a fixed cell (30 atoms, 45 k-points, cell with vacuum, 5 steps): 54 s on 16 vCPUs (AMD EPYC).", "r²SCAN single point, 3 runs: from 81 s (10 atoms, 1,100 k-points) to 4.8 min (30 atoms, 98 k-points, cell with vacuum) on 4 vCPUs, summing to 7.9 min.", "r²SCAN relaxation in a fixed cell, 3 runs (cell with vacuum): from 38 s (20 atoms, 81 k-points, 4 steps) to 2.8 min (40 atoms, 30 k-points, 5 steps) on 16 vCPUs (Intel Xeon), summing to 4.5 min.", "r²SCAN single point (30 atoms, 100 k-points, cell with vacuum): 2.6 min on 16 vCPUs (Intel Xeon).", "r²SCAN single point, 3 runs: from 49 s (10 atoms, 1,071 k-points) to 3.1 min (40 atoms, 63 k-points, cell with vacuum) on 16 vCPUs (Intel Xeon), summing to 5.2 min.", "r²SCAN single point (5 atoms, 3,332 k-points): 1.7 min on 4 vCPUs (Intel Xeon).", "Together these used 5.6 vCPU-hours.", "These runs were for 4 cuts of its faces together."]}}